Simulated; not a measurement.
{"series": "Atoms on a site of S, beside another of the same in the same plane of atoms, in monolayer MoS₂", "what_changes": "what is put in", "about": "These values are gathered from the members' own records, and the series may have further members that aren't given here. A pair of members is compared in the methods that have both. The methods disagree on it if two put it in opposite orders, each by more than any stated margin, and it's otherwise too close to tell if one is within that margin. Signs are counted likewise. A percentage is null where the mean size is within the margin. Agreement between methods doesn't show that they're right.", "quantities": [{"quantity": "the neutral defect's formation energy, with every element from its own phase, in eV", "methods_and_checks": ["Plane-wave DFT, of single defects or pairs in free-standing monolayers, in cells of 72 to 252 sites at Γ, with no spin–orbit coupling. Each charge's lowest shape and spin was searched for, and charged cells are corrected to a lone defect. HSE06, r²SCAN+rVV10 and rev-vdW-DF2 are relaxed on their own lattices. The screened hybrid, whose exact exchange follows the sheet's screening, is a single point on HSE06's structure. X_Y is X on a site of Y, v a vacancy, ad an adatom and i an interstitial. The levels missed their lab check, by about 15% of the gap against 12 that were measured on substrates, and ordered those no better than chance. HSE06's type of doping was right in 24 of 26 cases. No formation energy was checked against a measurement."], "members": [{"member": "C_S–C_S", "HSE06": 7.94, "r²SCAN+rVV10": 7.72, "rev-vdW-DF2": 7.43}, {"member": "N_S–N_S", "HSE06": 4.39, "r²SCAN+rVV10": 3.58, "rev-vdW-DF2": 3.4}, {"member": "O_S–O_S", "HSE06": -2.0, "r²SCAN+rVV10": -2.66, "rev-vdW-DF2": -2.71}, {"member": "F_S–F_S", "HSE06": -0.89, "r²SCAN+rVV10": -1.48, "rev-vdW-DF2": -0.91}, {"member": "P_S–P_S", "HSE06": 4.02, "r²SCAN+rVV10": 4.1, "rev-vdW-DF2": 3.85}, {"member": "Cl_S–Cl_S", "HSE06": 2.27, "r²SCAN+rVV10": 1.66, "rev-vdW-DF2": 1.99}, {"member": "Se_S–Se_S", "HSE06": 0.62, "r²SCAN+rVV10": 0.74, "rev-vdW-DF2": 0.83}, {"member": "Te_S–Te_S", "HSE06": 2.12, "r²SCAN+rVV10": 2.3, "rev-vdW-DF2": 2.29}], "agreement": {"margin": 0.1, "all methods": {"on_each_member's_sign": {"agree": 8, "disagree": 0}, "on_each_pair's_order": {"agree": 26, "disagree": 2}}, "r²SCAN+rVV10 against HSE06": {"on_each_member's_sign": {"agree": 8, "disagree": 0}, "on_each_pair's_order": {"agree": 26, "disagree": 2}, "mean_difference": -0.314, "mean_absolute_difference_as_percent_of_the_mean_size": 13.5, "mean_absolute_difference_in_changes_between_members_as_percent_of_their_mean_size": 12.5}, "rev-vdW-DF2 against HSE06": {"on_each_member's_sign": {"agree": 8, "disagree": 0}, "on_each_pair's_order": {"agree": 26, "disagree": 2}, "mean_difference": -0.287, "mean_absolute_difference_as_percent_of_the_mean_size": 12.6, "mean_absolute_difference_in_changes_between_members_as_percent_of_their_mean_size": 13.5}}}, {"quantity": "the (+1/0) level, in eV above the middle of each method's own gap", "methods_and_checks": ["Plane-wave DFT, of single defects or pairs in free-standing monolayers, in cells of 72 to 252 sites at Γ, with no spin–orbit coupling. Each charge's lowest shape and spin was searched for, and charged cells are corrected to a lone defect. HSE06, r²SCAN+rVV10 and rev-vdW-DF2 are relaxed on their own lattices. The screened hybrid, whose exact exchange follows the sheet's screening, is a single point on HSE06's structure. X_Y is X on a site of Y, v a vacancy, ad an adatom and i an interstitial. The levels missed their lab check, by about 15% of the gap against 12 that were measured on substrates, and ordered those no better than chance. HSE06's type of doping was right in 24 of 26 cases. No formation energy was checked against a measurement."], "members": [{"member": "C_S–C_S", "note": "HSE06's gap is 2.22 eV.", "HSE06": -1.24, "screened hybrid": -1.22, "r²SCAN+rVV10": -1.16, "rev-vdW-DF2": -1.15}, {"member": "N_S–N_S", "note": "HSE06's gap is 2.22 eV.", "HSE06": -1.17, "screened hybrid": -1.15, "r²SCAN+rVV10": -1.09, "rev-vdW-DF2": -1.1}, {"member": "O_S–O_S", "note": "HSE06's gap is 2.22 eV. The defect overlaps its images, so this value depends on the cell's size.", "HSE06": -1.32, "screened hybrid": -1.26}, {"member": "F_S–F_S", "note": "HSE06's gap is 2.22 eV.", "HSE06": -0.07, "screened hybrid": 0.0, "r²SCAN+rVV10": -0.02, "rev-vdW-DF2": 0.07}, {"member": "P_S–P_S", "note": "HSE06's gap is 2.22 eV. At the charge +1 the carrier is lower when spread over the cell in HSE06 and r²SCAN+rVV10, where a higher state that holds it is counted.", "HSE06": -1.53, "screened hybrid": -1.5, "r²SCAN+rVV10": -1.54, "rev-vdW-DF2": -1.65}, {"member": "Cl_S–Cl_S", "note": "HSE06's gap is 2.22 eV.", "HSE06": 0.11, "screened hybrid": 0.15, "r²SCAN+rVV10": 0.12, "rev-vdW-DF2": 0.2}, {"member": "Se_S–Se_S", "note": "No such level was found in or near the gap."}, {"member": "Te_S–Te_S", "note": "No such level was found in or near the gap."}], "agreement": {"margin": 0.1, "all methods": {"on_each_member's_sign": {"agree": 5, "disagree": 0, "too_close_to_tell": 1}, "on_each_pair's_order": {"agree": 13, "disagree": 0, "too_close_to_tell": 2}}, "screened hybrid against HSE06": {"on_each_member's_sign": {"agree": 5, "disagree": 0, "too_close_to_tell": 1}, "on_each_pair's_order": {"agree": 13, "disagree": 0, "too_close_to_tell": 2}, "mean_difference": 0.04, "mean_absolute_difference_as_percent_of_the_mean_size": 4.4, "mean_absolute_difference_in_changes_between_members_as_percent_of_their_mean_size": 3.2}, "r²SCAN+rVV10 against HSE06": {"on_each_member's_sign": {"agree": 4, "disagree": 0, "too_close_to_tell": 1}, "on_each_pair's_order": {"agree": 9, "disagree": 0, "too_close_to_tell": 1}, "mean_difference": 0.042, "mean_absolute_difference_as_percent_of_the_mean_size": 5.6, "mean_absolute_difference_in_changes_between_members_as_percent_of_their_mean_size": 5.6}, "rev-vdW-DF2 against HSE06": {"on_each_member's_sign": {"agree": 4, "disagree": 0, "too_close_to_tell": 1}, "on_each_pair's_order": {"agree": 9, "disagree": 0, "too_close_to_tell": 1}, "mean_difference": 0.054, "mean_absolute_difference_as_percent_of_the_mean_size": 12.4, "mean_absolute_difference_in_changes_between_members_as_percent_of_their_mean_size": 12.1}}}, {"quantity": "the (0/-1) level, in eV above the middle of each method's own gap", "methods_and_checks": ["Plane-wave DFT, of single defects or pairs in free-standing monolayers, in cells of 72 to 252 sites at Γ, with no spin–orbit coupling. Each charge's lowest shape and spin was searched for, and charged cells are corrected to a lone defect. HSE06, r²SCAN+rVV10 and rev-vdW-DF2 are relaxed on their own lattices. The screened hybrid, whose exact exchange follows the sheet's screening, is a single point on HSE06's structure. X_Y is X on a site of Y, v a vacancy, ad an adatom and i an interstitial. The levels missed their lab check, by about 15% of the gap against 12 that were measured on substrates, and ordered those no better than chance. HSE06's type of doping was right in 24 of 26 cases. No formation energy was checked against a measurement."], "members": [{"member": "C_S–C_S", "note": "HSE06's gap is 2.22 eV.", "HSE06": 0.39, "screened hybrid": 0.31, "r²SCAN+rVV10": 0.34, "rev-vdW-DF2": 0.38}, {"member": "N_S–N_S", "note": "HSE06's gap is 2.22 eV.", "HSE06": 0.06, "screened hybrid": 0.08, "r²SCAN+rVV10": 0.14, "rev-vdW-DF2": 0.16}, {"member": "O_S–O_S", "note": "No such level was found in or near the gap."}, {"member": "F_S–F_S", "note": "HSE06's gap is 2.22 eV.", "HSE06": 1.02, "screened hybrid": 1.08, "r²SCAN+rVV10": 1.04, "rev-vdW-DF2": 1.04}, {"member": "P_S–P_S", "note": "HSE06's gap is 2.22 eV.", "HSE06": -0.29, "screened hybrid": -0.25, "r²SCAN+rVV10": -0.32, "rev-vdW-DF2": -0.23}, {"member": "Cl_S–Cl_S", "note": "HSE06's gap is 2.22 eV.", "HSE06": 1.24, "screened hybrid": 1.25, "r²SCAN+rVV10": 1.2, "rev-vdW-DF2": 1.14}, {"member": "Se_S–Se_S", "note": "No such level was found in or near the gap."}, {"member": "Te_S–Te_S", "note": "No such level was found in or near the gap."}], "agreement": {"margin": 0.1, "all methods": {"on_each_member's_sign": {"agree": 4, "disagree": 0, "too_close_to_tell": 1}, "on_each_pair's_order": {"agree": 9, "disagree": 0, "too_close_to_tell": 1}}, "screened hybrid against HSE06": {"on_each_member's_sign": {"agree": 4, "disagree": 0, "too_close_to_tell": 1}, "on_each_pair's_order": {"agree": 10, "disagree": 0}, "mean_difference": 0.01, "mean_absolute_difference_as_percent_of_the_mean_size": 7.0, "mean_absolute_difference_in_changes_between_members_as_percent_of_their_mean_size": 7.7}, "r²SCAN+rVV10 against HSE06": {"on_each_member's_sign": {"agree": 4, "disagree": 0, "too_close_to_tell": 1}, "on_each_pair's_order": {"agree": 10, "disagree": 0}, "mean_difference": -0.004, "mean_absolute_difference_as_percent_of_the_mean_size": 7.3, "mean_absolute_difference_in_changes_between_members_as_percent_of_their_mean_size": 8.0}, "rev-vdW-DF2 against HSE06": {"on_each_member's_sign": {"agree": 4, "disagree": 0, "too_close_to_tell": 1}, "on_each_pair's_order": {"agree": 9, "disagree": 0, "too_close_to_tell": 1}, "mean_difference": 0.014, "mean_absolute_difference_as_percent_of_the_mean_size": 9.7, "mean_absolute_difference_in_changes_between_members_as_percent_of_their_mean_size": 11.7}}}]}